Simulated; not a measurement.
{"formula": "CeRh", "space_group": "Cmcm", "property": "Bader charges", "method": {"name": "r²SCAN, with Bader's analysis of the density", "program": "our DFT code", "known_error": "In our tests on over 100 crystals, our DFT code's and VASP's mean charges of an element differed by 0.01 e in the median, and by about 0.3 e at most, in perchlorates, where our DFT code's match a calculation with all the electrons."}, "notes": ["A Bader charge is not an oxidation state: in a salt it's usually smaller, and in an alloy it also counts how the atoms share the space.", "Our own script averages the atoms' charges, and gives any maximum of the density on a bond between two like atoms of a non-metal or metalloid to those atoms.", "Electrons between the atoms, as in an electride, count as an atom's unless the density has a maximum there.", "The remaining notes are on the crystal's structure and ground state.", "r²SCAN leaves the 4f electron of trivalent Ce at the Fermi level, which can make an insulator a metal. A partly filled 4f shell has several states in r²SCAN, and a calculation can end in one that is up to 0.1 eV per atom above the lowest."], "caution": "The crystal's structure or ground state is in some doubt; see the notes after the results.", "values": {"mean_charges_e": {"Ce": 1.26, "Rh": -1.26}, "mean_basin_volumes_Å3": {"Ce": 20.1, "Rh": 23.2}}, "structure": {"cell": {"a": 3.818, "b": 11.509, "c": 3.941}, "sites": [["Ce", "4c", 0, 0.1368, 0.25], ["Rh", "4c", 0, 0.4035, 0.25]], "relaxed_in": "r²SCAN", "starting_structure": "a calculated one from the Materials Project"}, "ground_state": {"method": "r²SCAN", "program": "our DFT code", "energy_above_hull_meV_per_atom": 0, "magnetic_order": "ferromagnetic", "kind_of_order_is_decided_in_this_method": false}, "notes_on_the_results": {"notes": ["The remaining notes are on the crystal's structure and ground state.", "One compound that might be among its lowest competing phases, Ce₅Rh₄ (from the Materials Project, space group Pnma, with 36 atoms in its primitive cell), went uncalculated, so the energy above the hull may be too low.", "The magnetic order is undecided, since the lowest states are too close to rank with confidence. DFT often gives a metal weak moments that the real one lacks, so this one's may not be real."]}, "run_times": {"this_property": ["Our DFT code, r²SCAN single point with Bader charges (4 atoms, 2,376 k-points, spin-polarised): 2.0 min on 16 vCPUs (AMD EPYC)."]}}